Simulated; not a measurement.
{"formula": "Mg3Zn2In2", "space_group": "C2/m", "property": "optical response and colour of a metal", "method": {"name": "r²SCAN", "program": "dft", "known_error": "In our tests on 21 metals, its reflectance near 633 nm missed the measured one by 4 percentage points in the median, but by 19 to 28 in copper, TiN and AuAl₂, and in an earlier test by 38 in VN."}, "notes": ["The spectrum is that of independent particles, without local fields or spin–orbit coupling. The free electrons' damping isn't calculated, but taken as 0.1 eV. The transitions between bands are smeared by 0.1 eV, and their lifetimes, which would smooth peaks and dips, are left out.", "A reflectance is a flat surface's at normal incidence, and the colour is that of its mirror reflection in daylight. They and ε are means over polarisations. The film is free-standing and has that mean ε, and the sunlight is AM1.5G. The sphere is far smaller than the wavelength, and a value for a range is a mean over photon energy. The dip is the lowest clear local minimum from 390 to 750 nm, and its place is only rough.", "The lowest plasmon is taken as the first energy at which ε₁ rises through zero with an ε₂ under 2, or under 5 if that zero is sharp. The strongest peak of energy loss can lie far higher. Over 8 eV ε₁ often grazes zero, so the plasmon can be many eV wide, and another zero could have counted. Its energy hasn't been tested against measurement."], "values": {"unscreened_plasma_energy_of_free_electrons_eV": 7.5, "least_unscreened_plasma_energy_over_polarisations_eV": 6.79, "polarisation_of_plasmon_and_onset": "in the direction in which the crystal conducts best", "lowest_plasmon_eV": 11.46, "interband_onset_eV": null, "reflectance_percent": {"450 nm": 81, "550 nm": 79, "633 nm": 74, "650 nm": 74}, "permittivity_at_633_nm": {"ε1": -22, "ε2": 28}, "dip_in_reflectance": {"wavelength_nm": 720, "reflectance_percent": 72}, "interband_ε2": {"0.5 eV": 108, "0.75 eV": 67, "1 eV": 51, "1.25 eV": 30, "1.5 eV": 23, "2 eV": 27, "3 eV": 8.5, "5 eV": 1.3}, "plasmonic_quality_−ε1/ε2_at_633_nm": 0.79, "colour_CIELAB": {"L*": 91, "a*": -1, "b*": -2, "C*": 3}, "sunlight_absorbed_by_an_opaque_piece_percent": 19, "daylight_through_a_10_nm_film_percent": 14, "width_of_hyperbolic_range_eV": 0.0, "absorption_of_a_small_sphere_in_water_um2_per_um3": {"400 to 700 nm": 7.3, "700 to 1350 nm": 2.7}, "mean_interband_ε2_from_800_to_2500_nm": 50}, "structure": {"cell": {"a": 9.714, "b": 4.397, "c": 7.572, "beta": 115.6}, "sites": [["Mg", "2a", 0, 0, 0], ["Mg", "4i", 0.4864, 0, 0.2892], ["Zn", "4i", 0.223, 0, 0.3971], ["In", "4i", 0.2466, 0, 0.8221]], "relaxed_in": "r²SCAN", "starting_structure": "a calculated one from the Alexandria database"}, "ground_state": {"method": "r²SCAN", "program": "dft", "energy_above_hull_meV_per_atom": 98, "magnetic_order": "none"}, "notes_on_the_results": {"notes": ["The free electrons' plasma energy is 7.50 eV (7.8 at 17° from a, 7.8 along b and 6.8 at 43° from c). The plasmon is given for light polarised in the direction in which the crystal conducts best. With the transitions between bands, the lowest plasmon lies at 11.46 eV, where that polarisation's ε₁ rises through zero and ε₂, with the free electrons' part, is 0.25.", "For light polarised in the direction in which the crystal conducts best, the ε₂ of the transitions between bands is already over 1 at 0.3 eV, the lowest energy that is looked at, so no onset is given. A clear window, in which it stays under 1 just above the plasmon, is looked for only where the plasmon lies under 5 eV.", "At 633 nm, by axis, ε is −32 + 23i at 5° from c, −27 + 35i along b and −7.1 + 26i nearly perpendicular to the bc plane. Depending on the polarisation, the reflectance runs from 63 to 82%, a contrast of 19 points.", "The absorption of a small sphere of it in water has no strong, clear peak between 0.5 and 5 eV, but rises to 115 μm² per μm³ by 5 eV. The sphere's plasmon needs ε₁ near −3.5 and a small ε₂."]}, "run_times": {"this_property": ["r²SCAN single point with independent-particle optics (7 atoms, 420 k-points, 85 bands, k·p interpolation between the k-points): 2.6 min on 4 vCPUs (Intel Xeon)."]}}